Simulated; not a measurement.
{"material": "amorphous Ga₀.₉Er₀.₁O₁.₀₉N₀.₂₇ on GaN", "family": "amorphous insulators on GaN and silicon carbide", "design": {"channel": "GaN", "host": "Ga", "guest": "Er", "share": 0.1, "nitrogen": 0.2}, "what": "one periodic stack of amorphous Ga₀.₉Er₀.₁O₁.₀₉N₀.₂₇ and GaN(0001), with two interfaces", "formula": "Er6Ga171H18N137O69", "method": "Quenched from the melt with the learned potential PET-MAD, and partly relaxed in r²SCAN (our DFT code) with the channel's inner planes held. The barriers use this stack's line-up, HSE06 edges for the channel, and dielectric-dependent PBE0 edges for the vibrating glass. The channel is two mirrored halves, whose backs are capped with hydrogen and face each other across a gap.", "check_against_measurements": {"summary": "Barriers for holes were compared with 18 photoemission values from three groups, mostly of simple oxides on GaN. A change of insulator within one group's values was 0.63 eV off, against 1.03 eV for predicting no change, but among the metal oxides alone it was hardly better than predicting no change. Barriers for electrons failed the same check (1.6 eV off, no better than no change), and oxynitrides, the interface's own dipole and the other properties are unchecked.", "properties": {"barrier for holes": {"bar": "missed, with an error in a change of 0.63 eV, where 0.5 was allowed and predicting no change gives 1.03", "least_change_taken_as_resolved": "0.65 eV"}}, "failed": {"barrier for electrons": "an error in a change of 1.63 eV, against a bar of 0.50 and 1.60 for predicting no change"}}, "known_limit": "Against 12 measured cases on GaN and SiC, ten of this method's conduction edges were within about 0.8 eV, as often high as low. MgO's was about 3 eV too low, and that of an oxide of Al and Ti 1.5 eV too high. So a change in the barrier for electrons between insulators was no better than predicting none. Where our DFT code holds a lanthanide's 4f shell in the core, it uses pslibrary's PAW files with an added f projector. That projector was set by agreement with VASP, so a repeat in VASP isn't wholly independent.", "caveats": ["The learned potential treated Er as Y. DFT has Er with its 4f shell in the core, so the edges leave out any 4f levels.", "By our own rule, a cell is partly crystallised if its cations' strongest Bragg peak is over half a perfect crystal's. Glassy ones have 0.15 to 0.4 of it, and some lie between.", "The hybrid's gaps of these glasses can miss those of real films by about 2 eV either way. Silica's is 9.9 eV against a measured 8.9 (Afanas'ev and Stesmans, 2000), and MgO's barriers on GaN are 2.3 eV for holes and 0.1 for electrons, against a measured 1.2 and 2.8 (Supardan and colleagues, 2019)."], "against_photoemission": "This very pair wasn't compared. In the check's Ga₂O₃ on GaN, the insulator's conduction edge over the channel's valence edge is 0.38 eV below one group's measured value, and the barrier for holes is within 0.1 eV of one group's measured value. Nitrogen moves the valence edge, and this design may miss by another amount.", "quench_ps": 13.8, "partly_crystallised": false, "strongest_bragg_peak_of_the_cations": 0.204, "barriers_ev": {"electrons": -0.239, "holes": 0.974}, "r2scan_gap_at_one_k_point_ev": 1.535, "largest_force_left_ev_angstrom": 0.114, "structure_from_learned_potential": {"lattice_angstrom": [[9.567, 5.524, 0.0], [-9.567, 5.524, 0.0], [0.0, 0.0, 48.725]], "sites_fractional": [["Ga", 0.9968, 0.4971, 0.5741], ["Ga", 0.1636, 0.8298, 0.5764], ["Ga", 0.9978, 0.0031, 0.5764], ["Ga", 0.1623, 0.3311, 0.5776], ["Ga", 0.3311, 0.665, 0.5763], ["Ga", 0.3319, 0.1678, 0.5758], ["Ga", 0.4975, 0.4999, 0.5757], ["Ga", 0.6644, 0.8342, 0.5737], ["Ga", 0.4982, 0.997, 0.5761], ["Ga", 0.6652, 0.3357, 0.574], ["Ga", 0.8319, 0.6676, 0.5734], ["Ga", 0.832, 0.1701, 0.5779], ["N", 0.1647, 0.6658, 0.5624], ["N", 0.3308, 0.9982, 0.5636], ["N", 0.1648, 0.1655, 0.5631], ["N", 0.3306, 0.4981, 0.5628], ["N", 0.4962, 0.8315, 0.5622], ["N", 0.4978, 0.3339, 0.5623], ["N", 0.6635, 0.6649, 0.562], ["N", 0.832, 0.0029, 0.5625], ["N", 0.6632, 0.1667, 0.5633], ["N", 0.8317, 0.5006, 0.5616], ["N", 0.0004, 0.8363, 0.5632], ["N", 0.9985, 0.3325, 0.5623], ["Ga", 0.167, 0.6668, 0.5226], ["Ga", 0.3332, 0.9998, 0.5231], ["Ga", 0.1664, 0.1668, 0.523], ["Ga", 0.3324, 0.4994, 0.523], ["Ga", 0.499, 0.8329, 0.5224], ["Ga", 0.4994, 0.3335, 0.5224], ["Ga", 0.6656, 0.6659, 0.5221], ["Ga", 0.8338, 0.0012, 0.5227], ["Ga", 0.6668, 0.1662, 0.5229], ["Ga", 0.8334, 0.4999, 0.5218], ["Ga", 0.001, 0.8348, 0.5227], ["Ga", 0.0, 0.3326, 0.5228], ["N", 0.0, 0.5, 0.5094], ["N", 0.1667, 0.8333, 0.5094], ["N", 0.0, 0.0, 0.5094], ["N", 0.1667, 0.3333, 0.5094], ["N", 0.3333, 0.6667, 0.5094], ["N", 0.3333, 0.1667, 0.5094], ["N", 0.5, 0.5, 0.5094], ["N", 0.6667, 0.8333, 0.5094], ["N", 0.5, 0.0, 0.5094], ["N", 0.6667, 0.3333, 0.5094], ["N", 0.8333, 0.6667, 0.5094], ["N", 0.8333, 0.1667, 0.5094], ["Ga", 0.0, 0.5, 0.4692], ["Ga", 0.1667, 0.8333, 0.4692], ["Ga", 0.0, 0.0, 0.4692], ["Ga", 0.1667, 0.3333, 0.4692], ["Ga", 0.3333, 0.6667, 0.4692], ["Ga", 0.3333, 0.1667, 0.4692], ["Ga", 0.5, 0.5, 0.4692], ["Ga", 0.6667, 0.8333, 0.4692], ["Ga", 0.5, 0.0, 0.4692], ["Ga", 0.6667, 0.3333, 0.4692], ["Ga", 0.8333, 0.6667, 0.4692], ["Ga", 0.8333, 0.1667, 0.4692], ["N", 0.1667, 0.6667, 0.4561], ["N", 0.3333, 1.0, 0.4561], ["N", 0.1667, 0.1667, 0.4561], ["N", 0.3333, 0.5, 0.4561], ["N", 0.5, 0.8333, 0.4561], ["N", 0.5, 0.3333, 0.4561], ["N", 0.6667, 0.6667, 0.4561], ["N", 0.8333, 1.0, 0.4561], ["N", 0.6667, 0.1667, 0.4561], ["N", 0.8333, 0.5, 0.4561], ["N", 0.0, 0.8333, 0.4561], ["N", 1.0, 0.3333, 0.4561], ["Ga", 0.1667, 0.6667, 0.4159], ["Ga", 0.3333, 1.0, 0.4159], ["Ga", 0.1667, 0.1667, 0.4159], ["Ga", 0.3333, 0.5, 0.4159], ["Ga", 0.5, 0.8333, 0.4159], ["Ga", 0.5, 0.3333, 0.4159], ["Ga", 0.6667, 0.6667, 0.4159], ["Ga", 0.8333, 1.0, 0.4159], ["Ga", 0.6667, 0.1667, 0.4159], ["Ga", 0.8333, 0.5, 0.4159], ["Ga", 0.0, 0.8333, 0.4159], ["Ga", 1.0, 0.3333, 0.4159], ["N", 0.0, 0.5, 0.4028], ["N", 0.1667, 0.8333, 0.4028], ["N", 0.0, 0.0, 0.4028], ["N", 0.1667, 0.3333, 0.4028], ["N", 0.3333, 0.6667, 0.4028], ["N", 0.3333, 0.1667, 0.4028], ["N", 0.5, 0.5, 0.4028], ["N", 0.6667, 0.8333, 0.4028], ["N", 0.5, 0.0, 0.4028], ["N", 0.6667, 0.3333, 0.4028], ["N", 0.8333, 0.6667, 0.4028], ["N", 0.8333, 0.1667, 0.4028], ["Ga", 0.0, 0.5, 0.3626], ["Ga", 0.1667, 0.8333, 0.3626], ["Ga", 0.0, 0.0, 0.3626], ["Ga", 0.1667, 0.3333, 0.3626], ["Ga", 0.3333, 0.6667, 0.3626], ["Ga", 0.3333, 0.1667, 0.3626], ["Ga", 0.5, 0.5, 0.3626], ["Ga", 0.6667, 0.8333, 0.3626], ["Ga", 0.5, 0.0, 0.3626], ["Ga", 0.6667, 0.3333, 0.3626], ["Ga", 0.8333, 0.6667, 0.3626], ["Ga", 0.8333, 0.1667, 0.3626], ["N", 0.1667, 0.6667, 0.3495], ["N", 0.3333, 1.0, 0.3495], ["N", 0.1667, 0.1667, 0.3495], ["N", 0.3333, 0.5, 0.3495], ["N", 0.5, 0.8333, 0.3495], ["N", 0.5, 0.3333, 0.3495], ["N", 0.6667, 0.6667, 0.3495], ["N", 0.8333, 1.0, 0.3495], ["N", 0.6667, 0.1667, 0.3495], ["N", 0.8333, 0.5, 0.3495], ["N", 0.0, 0.8333, 0.3495], ["N", 1.0, 0.3333, 0.3495], ["H", 0.3333, 1.0, 0.3286], ["H", 0.1667, 0.1667, 0.3286], ["H", 0.3333, 0.5, 0.3286], ["H", 0.5, 0.8333, 0.3286], ["H", 0.6667, 0.6667, 0.3286], ["H", 0.6667, 0.1667, 0.3286], ["H", 0.8333, 0.5, 0.3286], ["H", 0.0, 0.8333, 0.3286], ["H", 1.0, 0.3333, 0.3286], ["Ga", 0.9996, 0.499, 0.0014], ["Ga", 0.1706, 0.8326, 0.0022], ["Ga", 0.0015, 0.9971, 0.9977], ["Ga", 0.1693, 0.3342, 0.9999], ["Ga", 0.3374, 0.6687, 0.001], ["Ga", 0.3368, 0.1658, 0.9993], ["Ga", 0.5037, 0.4996, 0.0018], ["Ga", 0.6656, 0.8354, 0.0015], ["Ga", 0.5021, 0.004, 0.0003], ["Ga", 0.6659, 0.3288, 0.9995], ["Ga", 0.8339, 0.666, 0.0014], ["Ga", 0.8367, 0.1666, 0.9974], ["N", 0.1679, 0.6642, 0.0139], ["N", 0.3339, 0.0008, 0.0144], ["N", 0.1683, 0.1663, 0.012], ["N", 0.3353, 0.4995, 0.0132], ["N", 0.5002, 0.835, 0.0143], ["N", 0.5015, 0.3319, 0.0131], ["N", 0.6685, 0.6684, 0.0139], ["N", 0.8368, 0.9996, 0.0123], ["N", 0.6738, 0.1691, 0.0133], ["N", 0.8318, 0.4979, 0.0132], ["N", 0.0009, 0.8324, 0.013], ["N", 0.0034, 0.3343, 0.0128], ["Ga", 0.1669, 0.6662, 0.0537], ["Ga", 0.3341, 0.0007, 0.0536], ["Ga", 0.167, 0.1663, 0.0525], ["Ga", 0.333, 0.4996, 0.0534], ["Ga", 0.5, 0.834, 0.0537], ["Ga", 0.5002, 0.3324, 0.0532], ["Ga", 0.667, 0.6672, 0.0538], ["Ga", 0.8345, 0.0008, 0.0526], ["Ga", 0.6683, 0.1671, 0.0529], ["Ga", 0.8326, 0.4991, 0.0534], ["Ga", 0.0001, 0.8341, 0.0532], ["Ga", 0.0001, 0.3328, 0.053], ["N", 0.0, 0.5, 0.0664], ["N", 0.1667, 0.8333, 0.0664], ["N", 0.0, 0.0, 0.0664], ["N", 0.1667, 0.3333, 0.0664], ["N", 0.3333, 0.6667, 0.0664], ["N", 0.3333, 0.1667, 0.0664], ["N", 0.5, 0.5, 0.0664], ["N", 0.6667, 0.8333, 0.0664], ["N", 0.5, 0.0, 0.0664], ["N", 0.6667, 0.3333, 0.0664], ["N", 0.8333, 0.6667, 0.0664], ["N", 0.8333, 0.1667, 0.0664], ["Ga", 0.0, 0.5, 0.1066], ["Ga", 0.1667, 0.8333, 0.1066], ["Ga", 0.0, 0.0, 0.1066], ["Ga", 0.1667, 0.3333, 0.1066], ["Ga", 0.3333, 0.6667, 0.1066], ["Ga", 0.3333, 0.1667, 0.1066], ["Ga", 0.5, 0.5, 0.1066], ["Ga", 0.6667, 0.8333, 0.1066], ["Ga", 0.5, 0.0, 0.1066], ["Ga", 0.6667, 0.3333, 0.1066], ["Ga", 0.8333, 0.6667, 0.1066], ["Ga", 0.8333, 0.1667, 0.1066], ["N", 0.1667, 0.6667, 0.1197], ["N", 0.3333, 1.0, 0.1197], ["N", 0.1667, 0.1667, 0.1197], ["N", 0.3333, 0.5, 0.1197], ["N", 0.5, 0.8333, 0.1197], ["N", 0.5, 0.3333, 0.1197], ["N", 0.6667, 0.6667, 0.1197], ["N", 0.8333, 1.0, 0.1197], ["N", 0.6667, 0.1667, 0.1197], ["N", 0.8333, 0.5, 0.1197], ["N", 0.0, 0.8333, 0.1197], ["N", 1.0, 0.3333, 0.1197], ["Ga", 0.1667, 0.6667, 0.1599], ["Ga", 0.3333, 1.0, 0.1599], ["Ga", 0.1667, 0.1667, 0.1599], ["Ga", 0.3333, 0.5, 0.1599], ["Ga", 0.5, 0.8333, 0.1599], ["Ga", 0.5, 0.3333, 0.1599], ["Ga", 0.6667, 0.6667, 0.1599], ["Ga", 0.8333, 1.0, 0.1599], ["Ga", 0.6667, 0.1667, 0.1599], ["Ga", 0.8333, 0.5, 0.1599], ["Ga", 0.0, 0.8333, 0.1599], ["Ga", 1.0, 0.3333, 0.1599], ["N", 0.0, 0.5, 0.173], ["N", 0.1667, 0.8333, 0.173], ["N", 0.0, 0.0, 0.173], ["N", 0.1667, 0.3333, 0.173], ["N", 0.3333, 0.6667, 0.173], ["N", 0.3333, 0.1667, 0.173], ["N", 0.5, 0.5, 0.173], ["N", 0.6667, 0.8333, 0.173], ["N", 0.5, 0.0, 0.173], ["N", 0.6667, 0.3333, 0.173], ["N", 0.8333, 0.6667, 0.173], ["N", 0.8333, 0.1667, 0.173], ["Ga", 0.0, 0.5, 0.2132], ["Ga", 0.1667, 0.8333, 0.2132], ["Ga", 0.0, 0.0, 0.2132], ["Ga", 0.1667, 0.3333, 0.2132], ["Ga", 0.3333, 0.6667, 0.2132], ["Ga", 0.3333, 0.1667, 0.2132], ["Ga", 0.5, 0.5, 0.2132], ["Ga", 0.6667, 0.8333, 0.2132], ["Ga", 0.5, 0.0, 0.2132], ["Ga", 0.6667, 0.3333, 0.2132], ["Ga", 0.8333, 0.6667, 0.2132], ["Ga", 0.8333, 0.1667, 0.2132], ["N", 0.1667, 0.6667, 0.2263], ["N", 0.3333, 1.0, 0.2263], ["N", 0.1667, 0.1667, 0.2263], ["N", 0.3333, 0.5, 0.2263], ["N", 0.5, 0.8333, 0.2263], ["N", 0.5, 0.3333, 0.2263], ["N", 0.6667, 0.6667, 0.2263], ["N", 0.8333, 1.0, 0.2263], ["N", 0.6667, 0.1667, 0.2263], ["N", 0.8333, 0.5, 0.2263], ["N", 0.0, 0.8333, 0.2263], ["N", 1.0, 0.3333, 0.2263], ["H", 0.3333, 1.0, 0.2473], ["H", 0.1667, 0.1667, 0.2473], ["H", 0.3333, 0.5, 0.2473], ["H", 0.5, 0.8333, 0.2473], ["H", 0.6667, 0.6667, 0.2473], ["H", 0.6667, 0.1667, 0.2473], ["H", 0.8333, 0.5, 0.2473], ["H", 0.0, 0.8333, 0.2473], ["H", 1.0, 0.3333, 0.2473], ["O", 0.5041, 0.9848, 0.6145], ["Ga", 0.7034, 0.1033, 0.6929], ["Ga", 0.0141, 0.679, 0.9023], ["Ga", 0.9972, 0.0854, 0.7555], ["N", 0.129, 0.7122, 0.8167], ["O", 0.0718, 0.171, 0.7886], ["O", 0.5045, 0.8757, 0.9109], ["O", 0.6482, 0.9513, 0.8664], ["Ga", 0.1548, 0.9871, 0.7069], ["Ga", 0.6695, 0.1311, 0.6332], ["O", 0.9876, 0.5243, 0.612], ["O", 0.9946, 0.5263, 0.963], ["N", 0.732, 0.5733, 0.7788], ["O", 0.0988, 0.4267, 0.7022], ["Ga", 0.3761, 0.6169, 0.8249], ["Ga", 0.3754, 0.8796, 0.7024], ["N", 0.9536, 0.8797, 0.8099], ["O", 0.8369, 0.5321, 0.6644], ["N", 0.3361, 0.6674, 0.9611], ["Ga", 0.5186, 0.1398, 0.7421], ["N", 0.0057, 0.1448, 0.67], ["O", 0.5895, 0.1855, 0.9074], ["Ga", 0.3133, 0.4814, 0.6267], ["O", 0.7975, 0.2893, 0.6903], ["Ga", 0.7246, 0.9406, 0.7426], ["O", 0.1712, 0.6285, 0.7591], ["Ga", 0.8206, 0.4896, 0.9487], ["N", 0.5067, 0.3997, 0.8739], ["O", 0.6412, 0.8147, 0.9633], ["Er", 0.7016, 0.3775, 0.8786], ["O", 0.0102, 0.4968, 0.8668], ["N", 0.5418, 0.3352, 0.8081], ["Ga", 0.8804, 0.9665, 0.6817], ["O", 0.9771, 0.0897, 0.9106], ["Ga", 0.3113, 0.8584, 0.8318], ["O", 0.2925, 0.0777, 0.6812], ["Ga", 0.8557, 0.762, 0.7795], ["N", 0.7686, 0.0537, 0.8076], ["O", 0.301, 0.9958, 0.81], ["O", 0.805, 0.644, 0.9628], ["O", 0.8814, 0.183, 0.9614], ["Ga", 0.222, 0.9661, 0.8835], ["O", 0.9498, 0.592, 0.7146], ["O", 0.3472, 0.1486, 0.9616], ["Ga", 0.2457, 0.5883, 0.6859], ["O", 0.3572, 0.1341, 0.7597], ["Ga", 0.4447, 0.3314, 0.8399], ["Ga", 0.8029, 0.2129, 0.7829], ["O", 0.5587, 0.8431, 0.7602], ["O", 0.9747, 0.9979, 0.6151], ["O", 0.6668, 0.3323, 0.961], ["Ga", 0.9187, 0.9085, 0.926], ["O", 0.1373, 0.1302, 0.7291], ["O", 0.3703, 0.9508, 0.865], ["O", 0.2922, 0.3406, 0.8296], ["O", 0.0406, 0.8453, 0.9179], ["Er", 0.327, 0.9947, 0.6398], ["Ga", 0.1882, 0.9813, 0.9458], ["Ga", 0.582, 0.9458, 0.7928], ["O", 0.9703, 0.8803, 0.6997], ["O", 0.8418, 0.5281, 0.9116], ["O", 0.1089, 0.5874, 0.6641], ["N", 0.323, 0.6523, 0.6155], ["Ga", 0.3724, 0.4472, 0.8826], ["Ga", 0.8239, 0.8282, 0.6254], ["O", 0.6635, 0.8165, 0.6113], ["Ga", 0.8342, 0.5213, 0.6277], ["Ga", 0.6617, 0.6699, 0.9486], ["Ga", 0.4924, 0.2092, 0.6866], ["Ga", 0.0257, 0.1754, 0.9466], ["Er", 0.5176, 0.8046, 0.643], ["O", 0.359, 0.1727, 0.6135], ["O", 0.4962, 0.6207, 0.7986], ["O", 0.7743, 0.8019, 0.6618], ["Er", 0.8037, 0.6571, 0.6951], ["O", 0.1877, 0.3433, 0.9599], ["O", 0.8569, 0.8958, 0.7542], ["N", 0.1595, 0.3198, 0.6162], ["N", 0.0297, 0.0081, 0.9585], ["O", 0.5, 0.3706, 0.667], ["O", 0.2218, 0.5066, 0.799], ["Er", 0.5688, 0.7571, 0.8881], ["O", 0.5453, 0.1786, 0.6516], ["O", 0.0779, 0.779, 0.8701], ["O", 0.4776, 0.4786, 0.6147], ["N", 0.516, 0.011, 0.963], ["O", 0.8545, 0.1347, 0.752], ["N", 0.3584, 0.6055, 0.863], ["Ga", 0.4974, 0.8521, 0.9485], ["Ga", 0.9348, 0.0332, 0.8157], ["Ga", 0.1596, 0.6499, 0.628], ["O", 0.3591, 0.4004, 0.7657], ["O", 0.1721, 0.8178, 0.6151], ["O", 0.1769, 0.357, 0.8892], ["Ga", 0.7605, 0.4568, 0.8043], ["O", 0.1896, 0.0971, 0.8687], ["O", 0.3568, 0.8383, 0.6654], ["Ga", 0.9977, 0.628, 0.8452], ["O", 0.4321, 0.8138, 0.8139], ["Ga", 0.1751, 0.5298, 0.8807], ["N", 0.8911, 0.4001, 0.7934], ["O", 0.3773, 0.5627, 0.6647], ["Ga", 0.463, 0.487, 0.688], ["O", 0.5112, 0.2911, 0.7218], ["O", 0.2153, 0.8663, 0.7196], ["O", 0.1732, 0.8222, 0.9641], ["O", 0.1522, 0.634, 0.9121], ["O", 0.3114, 0.0144, 0.9171], ["O", 0.6672, 0.01, 0.66], ["O", 0.8335, 0.6759, 0.6121], ["O", 0.9517, 0.1305, 0.8491], ["N", 0.5267, 0.0604, 0.7088], ["Ga", 0.4947, 0.1365, 0.941], ["Ga", 0.0776, 0.166, 0.8779], ["Ga", 0.5033, 0.3313, 0.6299], ["N", 0.8379, 0.1905, 0.616], ["Ga", 0.547, 0.0316, 0.8848], ["O", 0.6781, 0.1949, 0.8571], ["Ga", 0.172, 0.6644, 0.9496], ["O", 0.6729, 0.3729, 0.6125], ["O", 0.305, 0.365, 0.7084], ["O", 0.741, 0.7684, 0.9161], ["Ga", 0.0762, 0.5496, 0.7924], ["Ga", 0.9443, 0.4651, 0.6872], ["O", 0.7496, 0.9699, 0.7063], ["N", 0.5913, 0.1179, 0.777], ["Ga", 0.9923, 0.1841, 0.632], ["O", 0.4318, 0.5615, 0.9144], ["Er", 0.3704, 0.6291, 0.7566], ["Ga", 0.226, 0.3388, 0.7962], ["Ga", 0.4502, 0.1521, 0.7935], ["Ga", 0.1114, 0.8682, 0.8005], ["Ga", 0.3434, 0.2708, 0.7377], ["Ga", 0.0848, 0.7047, 0.7388], ["O", 0.0347, 0.7905, 0.7654], ["O", 0.6009, 0.6091, 0.7092], ["O", 0.505, 0.5139, 0.9634], ["O", 0.3533, 0.7056, 0.714], ["Ga", 0.3457, 0.508, 0.9479], ["Ga", 0.5462, 0.4932, 0.7872], ["Ga", 0.7666, 0.1037, 0.8454], ["Ga", 0.1189, 0.2733, 0.6952], ["O", 0.807, 0.525, 0.8407]]}, "structure_after_r2scan": {"lattice_angstrom": [[9.567, 5.524, 0.0], [-9.567, 5.524, 0.0], [0.0, 0.0, 48.725]], "sites_fractional": [["Ga", 0.9993, 0.4984, 0.5744], ["Ga", 0.1656, 0.8308, 0.5767], ["Ga", 0.9987, 0.0029, 0.5764], ["Ga", 0.1642, 0.3315, 0.5778], ["Ga", 0.3323, 0.6651, 0.5763], ["Ga", 0.3335, 0.1676, 0.5758], ["Ga", 0.4988, 0.4997, 0.5756], ["Ga", 0.6655, 0.8339, 0.574], ["Ga", 0.4992, 0.9968, 0.5761], ["Ga", 0.667, 0.3364, 0.574], ["Ga", 0.8334, 0.668, 0.5736], ["Ga", 0.8337, 0.1702, 0.578], ["N", 0.1665, 0.6669, 0.5625], ["N", 0.3323, 0.9984, 0.5636], ["N", 0.1663, 0.1656, 0.5632], ["N", 0.3322, 0.4984, 0.5628], ["N", 0.498, 0.8319, 0.5623], ["N", 0.4994, 0.3341, 0.5622], ["N", 0.6651, 0.6652, 0.5621], ["N", 0.8327, 0.0024, 0.5626], ["N", 0.6645, 0.1669, 0.5635], ["N", 0.8339, 0.5014, 0.5617], ["N", 0.0021, 0.8365, 0.5632], ["N", 0.0, 0.3333, 0.5625], ["Ga", 0.167, 0.667, 0.5226], ["Ga", 0.3332, 0.9997, 0.5231], ["Ga", 0.1664, 0.1669, 0.523], ["Ga", 0.3325, 0.4994, 0.523], ["Ga", 0.4992, 0.8329, 0.5225], ["Ga", 0.4995, 0.3335, 0.5223], ["Ga", 0.6658, 0.666, 0.5222], ["Ga", 0.8337, 0.0011, 0.5228], ["Ga", 0.6668, 0.1663, 0.523], ["Ga", 0.8337, 0.5001, 0.5219], ["Ga", 0.0013, 0.8348, 0.5228], ["Ga", 0.0002, 0.3328, 0.5228], ["N", 0.0, 0.5, 0.5094], ["N", 0.1667, 0.8333, 0.5094], ["N", 0.0, 0.0, 0.5094], ["N", 0.1667, 0.3333, 0.5094], ["N", 0.3333, 0.6667, 0.5094], ["N", 0.3333, 0.1667, 0.5094], ["N", 0.5, 0.5, 0.5094], ["N", 0.6667, 0.8333, 0.5094], ["N", 0.5, 0.0, 0.5094], ["N", 0.6667, 0.3333, 0.5094], ["N", 0.8333, 0.6667, 0.5094], ["N", 0.8333, 0.1667, 0.5094], ["Ga", 0.0, 0.5, 0.4692], ["Ga", 0.1667, 0.8333, 0.4692], ["Ga", 0.0, 0.0, 0.4692], ["Ga", 0.1667, 0.3333, 0.4692], ["Ga", 0.3333, 0.6667, 0.4692], ["Ga", 0.3333, 0.1667, 0.4692], ["Ga", 0.5, 0.5, 0.4692], ["Ga", 0.6667, 0.8333, 0.4692], ["Ga", 0.5, 0.0, 0.4692], ["Ga", 0.6667, 0.3333, 0.4692], ["Ga", 0.8333, 0.6667, 0.4692], ["Ga", 0.8333, 0.1667, 0.4692], ["N", 0.1667, 0.6667, 0.4561], ["N", 0.3333, 1.0, 0.4561], ["N", 0.1667, 0.1667, 0.4561], ["N", 0.3333, 0.5, 0.4561], ["N", 0.5, 0.8333, 0.4561], ["N", 0.5, 0.3333, 0.4561], ["N", 0.6667, 0.6667, 0.4561], ["N", 0.8333, 1.0, 0.4561], ["N", 0.6667, 0.1667, 0.4561], ["N", 0.8333, 0.5, 0.4561], ["N", 0.0, 0.8333, 0.4561], ["N", 1.0, 0.3333, 0.4561], ["Ga", 0.1667, 0.6667, 0.4159], ["Ga", 0.3333, 1.0, 0.4159], ["Ga", 0.1667, 0.1667, 0.4159], ["Ga", 0.3333, 0.5, 0.4159], ["Ga", 0.5, 0.8333, 0.4159], ["Ga", 0.5, 0.3333, 0.4159], ["Ga", 0.6667, 0.6667, 0.4159], ["Ga", 0.8333, 1.0, 0.4159], ["Ga", 0.6667, 0.1667, 0.4159], ["Ga", 0.8333, 0.5, 0.4159], ["Ga", 0.0, 0.8333, 0.4159], ["Ga", 1.0, 0.3333, 0.4159], ["N", 0.0, 0.5, 0.4028], ["N", 0.1667, 0.8333, 0.4028], ["N", 0.0, 0.0, 0.4028], ["N", 0.1667, 0.3333, 0.4028], ["N", 0.3333, 0.6667, 0.4028], ["N", 0.3333, 0.1667, 0.4028], ["N", 0.5, 0.5, 0.4028], ["N", 0.6667, 0.8333, 0.4028], ["N", 0.5, 0.0, 0.4028], ["N", 0.6667, 0.3333, 0.4028], ["N", 0.8333, 0.6667, 0.4028], ["N", 0.8333, 0.1667, 0.4028], ["Ga", 0.0, 0.5, 0.3626], ["Ga", 0.1667, 0.8333, 0.3626], ["Ga", 0.0, 0.0, 0.3626], ["Ga", 0.1667, 0.3333, 0.3626], ["Ga", 0.3333, 0.6667, 0.3626], ["Ga", 0.3333, 0.1667, 0.3626], ["Ga", 0.5, 0.5, 0.3626], ["Ga", 0.6667, 0.8333, 0.3626], ["Ga", 0.5, 0.0, 0.3626], ["Ga", 0.6667, 0.3333, 0.3626], ["Ga", 0.8333, 0.6667, 0.3626], ["Ga", 0.8333, 0.1667, 0.3626], ["N", 0.1667, 0.6667, 0.3495], ["N", 0.3333, 1.0, 0.3495], ["N", 0.1667, 0.1667, 0.3495], ["N", 0.3333, 0.5, 0.3495], ["N", 0.5, 0.8333, 0.3495], ["N", 0.5, 0.3333, 0.3495], ["N", 0.6667, 0.6667, 0.3495], ["N", 0.8333, 1.0, 0.3495], ["N", 0.6667, 0.1667, 0.3495], ["N", 0.8333, 0.5, 0.3495], ["N", 0.0, 0.8333, 0.3495], ["N", 1.0, 0.3333, 0.3495], ["H", 0.3333, 1.0, 0.3286], ["H", 0.1667, 0.1667, 0.3286], ["H", 0.3333, 0.5, 0.3286], ["H", 0.5, 0.8333, 0.3286], ["H", 0.6667, 0.6667, 0.3286], ["H", 0.6667, 0.1667, 0.3286], ["H", 0.8333, 0.5, 0.3286], ["H", 0.0, 0.8333, 0.3286], ["H", 1.0, 0.3333, 0.3286], ["Ga", 0.9981, 0.4993, 0.0012], ["Ga", 0.1694, 0.8331, 0.002], ["Ga", 0.9999, 0.9976, 0.9979], ["Ga", 0.1682, 0.3343, 0.9998], ["Ga", 0.3356, 0.6686, 0.0008], ["Ga", 0.3351, 0.1656, 0.9992], ["Ga", 0.502, 0.4994, 0.0016], ["Ga", 0.6643, 0.8354, 0.0012], ["Ga", 0.5011, 0.0043, 0.9999], ["Ga", 0.6645, 0.329, 0.9992], ["Ga", 0.8318, 0.6658, 0.001], ["Ga", 0.8355, 0.1674, 0.9975], ["N", 0.1667, 0.6646, 0.0138], ["N", 0.3329, 0.001, 0.0143], ["N", 0.167, 0.1665, 0.0121], ["N", 0.3342, 0.4998, 0.0132], ["N", 0.4991, 0.835, 0.014], ["N", 0.5002, 0.332, 0.013], ["N", 0.6671, 0.6684, 0.0137], ["N", 0.8351, 0.9999, 0.0123], ["N", 0.6723, 0.1693, 0.0131], ["N", 0.8306, 0.4983, 0.0131], ["N", 0.9994, 0.8321, 0.0128], ["N", 0.0027, 0.3352, 0.0128], ["Ga", 0.1668, 0.6663, 0.0536], ["Ga", 0.334, 0.0007, 0.0536], ["Ga", 0.1669, 0.1664, 0.0525], ["Ga", 0.3329, 0.4997, 0.0534], ["Ga", 0.4999, 0.8341, 0.0535], ["Ga", 0.5, 0.3324, 0.0531], ["Ga", 0.6669, 0.6673, 0.0536], ["Ga", 0.8341, 0.0007, 0.0526], ["Ga", 0.6681, 0.1671, 0.0528], ["Ga", 0.8324, 0.4992, 0.0533], ["Ga", 0.9998, 0.8338, 0.0531], ["Ga", 0.0, 0.333, 0.0529], ["N", 0.0, 0.5, 0.0664], ["N", 0.1667, 0.8333, 0.0664], ["N", 0.0, 0.0, 0.0664], ["N", 0.1667, 0.3333, 0.0664], ["N", 0.3333, 0.6667, 0.0664], ["N", 0.3333, 0.1667, 0.0664], ["N", 0.5, 0.5, 0.0664], ["N", 0.6667, 0.8333, 0.0664], ["N", 0.5, 0.0, 0.0664], ["N", 0.6667, 0.3333, 0.0664], ["N", 0.8333, 0.6667, 0.0664], ["N", 0.8333, 0.1667, 0.0664], ["Ga", 0.0, 0.5, 0.1066], ["Ga", 0.1667, 0.8333, 0.1066], ["Ga", 0.0, 0.0, 0.1066], ["Ga", 0.1667, 0.3333, 0.1066], ["Ga", 0.3333, 0.6667, 0.1066], ["Ga", 0.3333, 0.1667, 0.1066], ["Ga", 0.5, 0.5, 0.1066], ["Ga", 0.6667, 0.8333, 0.1066], ["Ga", 0.5, 0.0, 0.1066], ["Ga", 0.6667, 0.3333, 0.1066], ["Ga", 0.8333, 0.6667, 0.1066], ["Ga", 0.8333, 0.1667, 0.1066], ["N", 0.1667, 0.6667, 0.1197], ["N", 0.3333, 1.0, 0.1197], ["N", 0.1667, 0.1667, 0.1197], ["N", 0.3333, 0.5, 0.1197], ["N", 0.5, 0.8333, 0.1197], ["N", 0.5, 0.3333, 0.1197], ["N", 0.6667, 0.6667, 0.1197], ["N", 0.8333, 1.0, 0.1197], ["N", 0.6667, 0.1667, 0.1197], ["N", 0.8333, 0.5, 0.1197], ["N", 0.0, 0.8333, 0.1197], ["N", 1.0, 0.3333, 0.1197], ["Ga", 0.1667, 0.6667, 0.1599], ["Ga", 0.3333, 1.0, 0.1599], ["Ga", 0.1667, 0.1667, 0.1599], ["Ga", 0.3333, 0.5, 0.1599], ["Ga", 0.5, 0.8333, 0.1599], ["Ga", 0.5, 0.3333, 0.1599], ["Ga", 0.6667, 0.6667, 0.1599], ["Ga", 0.8333, 1.0, 0.1599], ["Ga", 0.6667, 0.1667, 0.1599], ["Ga", 0.8333, 0.5, 0.1599], ["Ga", 0.0, 0.8333, 0.1599], ["Ga", 1.0, 0.3333, 0.1599], ["N", 0.0, 0.5, 0.173], ["N", 0.1667, 0.8333, 0.173], ["N", 0.0, 0.0, 0.173], ["N", 0.1667, 0.3333, 0.173], ["N", 0.3333, 0.6667, 0.173], ["N", 0.3333, 0.1667, 0.173], ["N", 0.5, 0.5, 0.173], ["N", 0.6667, 0.8333, 0.173], ["N", 0.5, 0.0, 0.173], ["N", 0.6667, 0.3333, 0.173], ["N", 0.8333, 0.6667, 0.173], ["N", 0.8333, 0.1667, 0.173], ["Ga", 0.0, 0.5, 0.2132], ["Ga", 0.1667, 0.8333, 0.2132], ["Ga", 0.0, 0.0, 0.2132], ["Ga", 0.1667, 0.3333, 0.2132], ["Ga", 0.3333, 0.6667, 0.2132], ["Ga", 0.3333, 0.1667, 0.2132], ["Ga", 0.5, 0.5, 0.2132], ["Ga", 0.6667, 0.8333, 0.2132], ["Ga", 0.5, 0.0, 0.2132], ["Ga", 0.6667, 0.3333, 0.2132], ["Ga", 0.8333, 0.6667, 0.2132], ["Ga", 0.8333, 0.1667, 0.2132], ["N", 0.1667, 0.6667, 0.2263], ["N", 0.3333, 1.0, 0.2263], ["N", 0.1667, 0.1667, 0.2263], ["N", 0.3333, 0.5, 0.2263], ["N", 0.5, 0.8333, 0.2263], ["N", 0.5, 0.3333, 0.2263], ["N", 0.6667, 0.6667, 0.2263], ["N", 0.8333, 1.0, 0.2263], ["N", 0.6667, 0.1667, 0.2263], ["N", 0.8333, 0.5, 0.2263], ["N", 0.0, 0.8333, 0.2263], ["N", 1.0, 0.3333, 0.2263], ["H", 0.3333, 1.0, 0.2473], ["H", 0.1667, 0.1667, 0.2473], ["H", 0.3333, 0.5, 0.2473], ["H", 0.5, 0.8333, 0.2473], ["H", 0.6667, 0.6667, 0.2473], ["H", 0.6667, 0.1667, 0.2473], ["H", 0.8333, 0.5, 0.2473], ["H", 0.0, 0.8333, 0.2473], ["H", 1.0, 0.3333, 0.2473], ["O", 0.5048, 0.9819, 0.6147], ["Ga", 0.7077, 0.1041, 0.6926], ["Ga", 0.0082, 0.68, 0.9026], ["Ga", 0.9986, 0.0946, 0.755], ["N", 0.1281, 0.7175, 0.8166], ["O", 0.0725, 0.1823, 0.788], ["O", 0.4982, 0.8733, 0.9106], ["O", 0.6453, 0.9529, 0.8665], ["Ga", 0.1622, 0.9925, 0.7065], ["Ga", 0.6725, 0.1285, 0.6332], ["O", 0.9923, 0.5284, 0.6122], ["O", 0.9919, 0.5269, 0.9627], ["N", 0.7364, 0.5821, 0.7789], ["O", 0.1046, 0.424, 0.7028], ["Ga", 0.3791, 0.6227, 0.8249], ["Ga", 0.3803, 0.8808, 0.7021], ["N", 0.9564, 0.8897, 0.8092], ["O", 0.8446, 0.5351, 0.6644], ["N", 0.3321, 0.6668, 0.9608], ["Ga", 0.5221, 0.1438, 0.7416], ["N", 0.0124, 0.146, 0.67], ["O", 0.5835, 0.185, 0.907], ["Ga", 0.3173, 0.4833, 0.6269], ["O", 0.8043, 0.2904, 0.69], ["Ga", 0.7255, 0.9467, 0.7426], ["O", 0.1763, 0.6377, 0.7592], ["Ga", 0.8175, 0.4888, 0.9484], ["N", 0.5081, 0.4026, 0.8734], ["O", 0.6375, 0.8129, 0.963], ["Er", 0.6965, 0.3764, 0.8788], ["O", 0.0158, 0.4971, 0.865], ["N", 0.545, 0.343, 0.807], ["Ga", 0.887, 0.9685, 0.6821], ["O", 0.9739, 0.0918, 0.9107], ["Ga", 0.3109, 0.8621, 0.8312], ["O", 0.2986, 0.0815, 0.6806], ["Ga", 0.8593, 0.7707, 0.7787], ["N", 0.77, 0.0606, 0.8077], ["O", 0.3033, 0.0011, 0.8094], ["O", 0.7992, 0.6419, 0.9624], ["O", 0.8767, 0.1836, 0.9613], ["Ga", 0.2179, 0.9663, 0.8829], ["O", 0.9573, 0.5961, 0.7143], ["O", 0.3422, 0.1467, 0.9616], ["Ga", 0.2513, 0.5843, 0.6867], ["O", 0.36, 0.1415, 0.7589], ["Ga", 0.4498, 0.339, 0.8391], ["Ga", 0.8038, 0.2196, 0.7828], ["O", 0.5591, 0.8489, 0.7601], ["O", 0.9746, 0.9982, 0.6149], ["O", 0.6645, 0.3322, 0.9609], ["Ga", 0.9126, 0.9095, 0.9262], ["O", 0.1376, 0.1408, 0.7281], ["O", 0.3661, 0.9517, 0.8647], ["O", 0.298, 0.3486, 0.8285], ["O", 0.0314, 0.8421, 0.9187], ["Er", 0.3334, 0.9977, 0.6399], ["Ga", 0.1814, 0.98, 0.9457], ["Ga", 0.5839, 0.9523, 0.7927], ["O", 0.9779, 0.8832, 0.7004], ["O", 0.8373, 0.5237, 0.911], ["O", 0.1163, 0.5866, 0.6646], ["N", 0.3253, 0.6532, 0.6154], ["Ga", 0.3744, 0.4504, 0.8825], ["Ga", 0.8247, 0.8288, 0.6257], ["O", 0.6633, 0.816, 0.6118], ["Ga", 0.8374, 0.5229, 0.6277], ["Ga", 0.6557, 0.6673, 0.9478], ["Ga", 0.4992, 0.2114, 0.6862], ["Ga", 0.0216, 0.1764, 0.9468], ["Er", 0.5149, 0.8071, 0.642], ["O", 0.3643, 0.1718, 0.6134], ["O", 0.4982, 0.6276, 0.7981], ["O", 0.7861, 0.8033, 0.6622], ["Er", 0.8154, 0.6627, 0.6941], ["O", 0.1845, 0.3435, 0.9598], ["O", 0.8594, 0.9052, 0.7545], ["N", 0.162, 0.3222, 0.6164], ["N", 0.0248, 0.0085, 0.9586], ["O", 0.5073, 0.3724, 0.6665], ["O", 0.2251, 0.5145, 0.7986], ["Er", 0.5668, 0.7606, 0.8883], ["O", 0.5494, 0.1774, 0.6513], ["O", 0.071, 0.7793, 0.8703], ["O", 0.4793, 0.478, 0.6144], ["N", 0.5119, 0.0097, 0.9625], ["O", 0.8534, 0.1406, 0.7519], ["N", 0.3623, 0.6093, 0.863], ["Ga", 0.4941, 0.8507, 0.9483], ["Ga", 0.9372, 0.0426, 0.8156], ["Ga", 0.1643, 0.6535, 0.6286], ["O", 0.3637, 0.4105, 0.7648], ["O", 0.1793, 0.8225, 0.6155], ["O", 0.179, 0.3604, 0.8892], ["Ga", 0.7611, 0.4622, 0.8045], ["O", 0.1837, 0.0969, 0.8686], ["O", 0.36, 0.8425, 0.6651], ["Ga", 0.9973, 0.6289, 0.8453], ["O", 0.4335, 0.8192, 0.8137], ["Ga", 0.1777, 0.5341, 0.8805], ["N", 0.8924, 0.4077, 0.7928], ["O", 0.385, 0.5668, 0.6645], ["Ga", 0.4747, 0.4925, 0.6871], ["O", 0.5188, 0.2942, 0.7214], ["O", 0.2228, 0.8726, 0.7197], ["O", 0.1708, 0.8231, 0.9639], ["O", 0.148, 0.6356, 0.9116], ["O", 0.3037, 0.014, 0.9168], ["O", 0.6689, 0.0064, 0.6601], ["O", 0.8359, 0.6773, 0.6122], ["O", 0.9508, 0.1354, 0.8493], ["N", 0.5318, 0.062, 0.7087], ["Ga", 0.4873, 0.1328, 0.9405], ["Ga", 0.0754, 0.1691, 0.8783], ["Ga", 0.5067, 0.3325, 0.6295], ["N", 0.8405, 0.189, 0.6161], ["Ga", 0.5426, 0.0312, 0.8846], ["O", 0.6752, 0.1978, 0.8568], ["Ga", 0.1692, 0.6656, 0.9492], ["O", 0.6766, 0.3757, 0.6123], ["O", 0.3165, 0.3695, 0.7073], ["O", 0.7356, 0.7695, 0.9157], ["Ga", 0.0782, 0.5563, 0.7923], ["Ga", 0.9507, 0.4665, 0.6874], ["O", 0.7572, 0.9742, 0.7065], ["N", 0.5927, 0.1232, 0.7769], ["Ga", 0.9961, 0.1844, 0.6322], ["O", 0.4339, 0.5645, 0.9145], ["Er", 0.372, 0.6384, 0.7575], ["Ga", 0.2304, 0.3475, 0.7954], ["Ga", 0.4515, 0.1583, 0.7929], ["Ga", 0.1122, 0.874, 0.8004], ["Ga", 0.3533, 0.2818, 0.7371], ["Ga", 0.0895, 0.7124, 0.7387], ["O", 0.0374, 0.7969, 0.7652], ["O", 0.6146, 0.6109, 0.7082], ["O", 0.5003, 0.513, 0.9632], ["O", 0.3584, 0.7071, 0.7143], ["Ga", 0.3421, 0.508, 0.9476], ["Ga", 0.5495, 0.5015, 0.7864], ["Ga", 0.7648, 0.1064, 0.8457], ["Ga", 0.1257, 0.2701, 0.6961], ["O", 0.8057, 0.5255, 0.8413]]}, "definitions": "The barrier for holes is the channel's valence edge less the insulator's, and that for electrons is the insulator's conduction edge less the channel's. By our own rule, the glass's valence edge passes over one filled level for every 20 anions, which in oxides usually puts it 0.2 to 0.7 eV under the highest, and with nitrogen can put it further. Its conduction edge passes over up to as many empty levels that are spread over fewer than ten atoms.", "run_times": ["r²SCAN and HSE06 on the channel's crystal in our DFT code (4 atoms): 11 s on 16 vCPUs (Intel Xeon).", "melt, quench and vibrations of the glass with PET-MAD, 6 runs (123 atoms): 2,639 to 4,099 s each on 4 vCPUs (AMD EPYC).", "r²SCAN relaxation of the glass in our DFT code, 6 runs (123 atoms): 236 to 923 s each on 16 vCPUs (Intel Xeon).", "levels of the glass in our DFT code, once with HSE06 and twice with dielectric-dependent PBE0, 6 runs (123 atoms): 401 to 797 s each on 16 vCPUs (AMD EPYC, Intel Xeon).", "melt and quench of the insulator on the channel with PET-MAD, 10 runs (311 atoms): 807 to 2,038 s each on 16 vCPUs (AMD EPYC, Intel Xeon).", "r²SCAN relaxation of the stack in our DFT code, 10 runs (401 atoms): 485 to 1,051 s each on 16 vCPUs (AMD EPYC, Intel Xeon)."]}